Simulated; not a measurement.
{"formula": "Na2FeTcF8", "space_group": "Cmmm", "property": "relaxed structure and formation energy", "method": {"name": "r²SCAN+U (U = 2.5 eV on Fe)", "program": "dft", "known_error": "On oxides and halides with a U in our tests, it missed measured formation enthalpies by 0.03 eV per atom and volumes by 1% on average. Its competing phases and elements may have used any of our builds. Put on one zero, their energies agreed within 0.13 meV per atom in nine of ten, but about one magnetic run in fifty ended in another state."}, "notes": ["A learned potential took the relaxation's first steps, and DFT finished it. No distortion of lower symmetry was looked for, except any that an order of spins or orbitals brings, so the crystal may be unstable against one.", "The hull is built from a list of measured and predicted phases of these elements, in the same method. Most of those were relaxed by a learned potential and then loosely by DFT, which in a few left the potential's cell as it was.", "The energies of the metals with a U, and of O₂, F₂ and Cl₂, each have a shift that is fitted to measured formation enthalpies.", "In our tests on fluorides of Cr and Co, the method favoured the metal's higher valence by about 0.2 eV per metal atom, which bears on the energy above the hull.", "The density takes Tc's mass number as 98.", "A label such as F1 counts that element's sites, in the structure's order.", "The formation energy is relative to bcc Na, Fe's fitted energy, hcp Tc and F₂'s fitted energy.", "Our list of phases has no other structure of this formula, so none was compared.", "Technetium has no stable isotope, so this crystal is radioactive.", "r²SCAN+U can choose the wrong magnetic order, or give one to a crystal that really has none."], "caution": "Some of these results are doubtful; see the notes after them.", "structure": {"cell": {"a": 6.83, "b": 7.163, "c": 6.672}, "sites": [["Na", "4k", 0, 0, 0.2412], ["Fe", "2b", 0.5, 0, 0], ["Tc", "2c", 0.5, 0, 0.5], ["F", "4g", 0.2235, 0, 0], ["F", "4h", 0.2171, 0, 0.5], ["F", "8n", 0, 0.3209, 0.2794]], "relaxed_in": "r²SCAN+U (U = 2.5 eV on Fe)", "before_relaxation": {"source": "a calculated one from the Alexandria database", "space_group": "Cmmm", "cell": {"a": 6.957, "b": 7.364, "c": 6.754}, "sites": [["Na", "4k", 0, 0, 0.2409], ["Fe", "2b", 0.5, 0, 0], ["Tc", "2c", 0.5, 0, 0.5], ["F", "4g", 0.2237, 0, 0], ["F", "4h", 0.2185, 0, 0.5], ["F", "8n", 0, 0.3234, 0.2789]]}}, "values": {"formation_energy_eV_per_atom": -2.705, "energy_above_hull_meV_per_atom": 38, "band_gap_eV": 1.57, "gap_is_direct": false, "least_direct_gap_eV": 2.75, "density_g_per_cm3": 3.58, "volume_Å3_per_atom": 13.6, "magnetic_order": "ferrimagnetic", "kind_of_order_is_decided_in_this_method": false, "net_moment_μB_per_formula_unit": 1.0, "dimensions_of_bonding": 3, "is_polar": false, "nearest_neighbours_Å": {"Fe–F": 1.89, "Tc–F": 1.93, "Na–F": 2.22}, "neighbours": {"Na": "6 F (2 at 2.22, 2 at 2.28 and 2 at 2.31 Å) [NaF₆ octahedron, angles 81 to 96°]", "Fe": "6 F (2 at 1.89 and 4 at 2.26 Å, the nearest two 180° apart) [FeF₆ octahedron, uneven bonds, angles 69 to 111°]", "Tc": "6 F (2 at 1.93 and 4 at 1.95 Å) [TcF₆ octahedron, angles 82 to 98°]", "F1": "1 Fe at 1.89 Å and 2 Na at 2.22 Å", "F2": "1 Tc at 1.93 Å and 2 Na at 2.28 Å", "F3": "1 Tc at 1.95 Å, 1 Fe at 2.26 Å and 1 Na at 2.31 Å"}, "shortest_distances_of_other_pairs_Å": {"Na–Na": 3.22, "Fe–Tc": 3.34, "Na–Fe": 3.78, "Na–Tc": 3.83}, "lowest_mixture_of_other_formulas": [{"formula": "Na2TcF6", "space_group": "P4_2/mnm", "share_of_atoms": 0.75, "formation_energy_eV_per_atom": -2.812, "structure_is_from": "OQMD"}, {"formula": "FeF2", "space_group": "P4_2/mnm", "share_of_atoms": 0.25, "formation_energy_eV_per_atom": -2.537, "structure_is_from": "the Materials Project"}], "energy_above_that_mixture_meV_per_atom": 38}, "notes_on_the_results": {"notes": ["Through its 6 F, Na shares edges with 2 Na, and corners with 4 Fe and 4 Tc. Through its 6 F, Fe shares edges with 2 Tc, and corners with 8 Na. Through its 6 F, Tc shares edges with 2 Fe, and corners with 8 Na.", "The magnetic order is undecided, since the lowest states are too close to rank with confidence.", "Occupations of the d shells' natural orbitals, out of 1 for each spin, with U = 2.5 eV on Fe: Fe, majority 1.00 × 4, 0.97 and minority 0.99, 0.12, 0.04 × 2, 0.03.", "The electrons with a U may settle in several states, and this is the lowest that a search found in this cell.", "The band gap runs from the top of the valence bands at the zone-boundary point k = (0, 1, 0.5) in the minority spin to the bottom of the conduction bands at the zone-boundary point k = (0, 0, 0.5) in the other. The least direct gap within one spin lies at a point near k = (0.45, 0, 0.5). Here k is in the reciprocal axes of the conventional cell.", "The crystal has moments on Tc, which has no U, and in our tests on such compounds the gap in r²SCAN+U was typically a third of HSE06's."]}, "run_times": {"relaxation_and_ground_state": ["The learned potential PET-OMat, first guess at the structure, which DFT may not use (12 atoms): 6 s on 4 vCPUs (AMD EPYC).", "r²SCAN+U single point, 18 runs: from 10 s (12 atoms, 32 k-points, spin-polarised, light settings) to 36 s (12 atoms, 256 k-points, spin-polarised) on 4 vCPUs (Intel Xeon), summing to 6.3 min.", "r²SCAN+U single point (24 atoms, 128 k-points, spin-polarised): 19 s on 16 vCPUs (Intel Xeon).", "r²SCAN+U search for the lowest filling of the orbitals, 2 runs (12 atoms, 3×3×3 k-mesh, spin-polarised, light settings): 16 to 42 s each on 4 vCPUs (Intel Xeon).", "r²SCAN+U relaxation, 3 runs (spin-polarised, 6 steps): from 10 s (12 atoms, 60 k-points) to 15 s (12 atoms, 72 k-points) on 16 vCPUs (Intel Xeon), summing to 39 s.", "r²SCAN+U single point with band energies, 2 runs (12 atoms, 256 k-points, spin-polarised): 9 s (bands at 87 k-points) and 11 s (bands at 22 k-points) on 16 vCPUs.", "Together these used 50 vCPU-minutes."]}}